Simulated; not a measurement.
{"material": "amorphous Zr₅₅Ta₃₀Ba₁₀La₅ oxide", "family": "amorphous high-κ oxides", "design": {"base": "Zr", "second": "Ta", "second_percent": 30, "third": "La", "third_percent": 5, "fourth": "Ba", "fourth_percent": 10, "nitrogen": 0}, "nominal_atomic_percent": {"Ba": 3.31, "La": 1.65, "O": 66.94, "Ta": 9.92, "Zr": 18.18}, "method": "One cell of this glass, which learned potentials quenched from the melt and DFT then relaxed. One cell's values scatter about the glass's. Springs kept the hot anions from pairing. So fast a quench leaves more disorder than a real glass has, and the composition may really crystallise or unmix. VASP then calculated the cells in r²SCAN+rVV10 at one k-point, without spin. A cell counts as relaxed if no force is over 0.15 eV/Å. A learned potential proposes how the ions follow a strain or a field, and directions in which it slides are pinned. That can leave one cell's modulus a fifth too high. The moduli are Voigt's averages, an upper bound. Neighbours are counted within 1.32 times the cation's usual distance to its three nearest anions, and their means are over the cations. The mean bond length averages each kind of bond's median. The formation energy is from the elements' crystals and molecules, whose runs had their own cutoff and k-meshes, with no correction. The electrons' responses are plain r²SCAN's. The spectrum is of independent electrons on a finer mesh, with the empty bands raised by HSE06's shift. Tauc's line is fitted where α is 30,000 to 200,000 per cm, and no gap is given where it ends well below the cells' lowest transitions. The index is at 633 nm, from ε∞ in a finite field, with that spectrum's dispersion.", "check_against_measurements": {"summary": "Against measurements on dense films and bulk glasses of oxides and oxynitrides, this method's mean error, and its root-mean-square error in a change, were: density 1% low and 5% (45 cases); Young's modulus 18% low and 21% (29 cases); index 1% high and 3% (34 cases); dielectric constant κ 3% low and 37% (76 cases); Tauc gap 13% low and 23% (31 cases, and 1 with no value). Over amorphous materials of all sorts, they were 1% high and 2% for 50 bond lengths, and 1% high and 13% for 53 coordination numbers. No formation energy or thermal conductivity was compared.", "properties": {"density": {"bar": "met", "least_change_taken_as_resolved": "12%"}, "Young's modulus": {"bar": "missed, with an error in a change of 21% (23% among films), against a bar of 11% and 64% for predicting no change", "least_change_taken_as_resolved": "26%"}, "refractive index": {"bar": "missed, with an error in a change of 4.1% among films, against a bar of 3.5% and 19% for predicting no change", "least_change_taken_as_resolved": "7%"}, "dielectric constant κ": {"bar": "missed, with an error in a change of 37% (45% among films), against a bar of 15% and 90% for predicting no change", "least_change_taken_as_resolved": "57%"}, "Tauc gap": {"bar": "missed, with an error in a change of 23%, against a bar of 9% and 39% for predicting no change", "least_change_taken_as_resolved": "26%"}, "mean bond length": {"bar": "missed, with an error in a change of 2.7% among films, against a bar of 2% and 22% for predicting no change", "least_change_taken_as_resolved": "4%"}, "mean coordination number": {"bar": "missed, with an error in a change of 13% (15% among films), against a bar of 10% and 69% for predicting no change", "least_change_taken_as_resolved": "17%"}}}, "known_limit": "In the comparison with measurements, five of nine films with much La or Zr had a calculated κ of 1.6 to 1.8 times the measured one, though two of LaLuO₃ had a third too little. So a rise in κ that comes from adding either may not be real.", "atoms_in_the_cell": {"Ba": 3, "La": 2, "O": 67, "Ta": 10, "Zr": 18}, "density_g_per_cm3": 6.596, "youngs_modulus_gpa": 114.872, "mean_coordination": 6.485, "mean_bond_length_angstrom": 2.193, "formation_energy_ev_per_atom": -3.448, "static_dielectric_constant": 21.626, "refractive_index": 2.159, "tauc_gap_ev": 4.844, "bulk_modulus_gpa": 92.452, "shear_modulus_gpa": 44.424, "electronic_dielectric_constant": 4.495, "hse06_gap_between_levels_at_gamma_ev": 4.766, "failures": [], "structure_from_the_learned_potential": {"cubic_cell_side_angstrom": 11.025, "positions_angstrom": {"Ba": [[7.41, 0.216, 5.14], [10.153, 7.041, 9.47], [8.197, 9.739, 1.418]], "La": [[4.189, 10.165, 2.961], [1.113, 0.791, 1.085]], "O": [[3.749, 3.097, 5.808], [10.798, 5.453, 0.751], [5.922, 3.458, 8.896], [4.124, 5.07, 4.065], [8.24, 5.806, 0.301], [6.189, 3.27, 0.402], [1.485, 3.64, 4.427], [7.259, 0.478, 10.028], [2.294, 4.55, 10.404], [3.78, 2.904, 1.375], [1.648, 7.253, 10.419], [9.319, 10.428, 8.827], [1.092, 9.377, 0.835], [2.357, 10.146, 6.607], [9.679, 7.668, 2.017], [3.367, 7.513, 6.622], [10.277, 3.673, 5.804], [5.426, 10.905, 1.148], [8.341, 2.97, 8.556], [9.907, 0.877, 0.407], [9.73, 10.236, 6.145], [4.496, 1.161, 7.444], [3.117, 1.45, 3.643], [7.538, 1.217, 1.802], [2.983, 10.801, 0.106], [5.572, 3.131, 3.457], [7.556, 5.949, 3.361], [4.117, 8.364, 10.999], [8.377, 8.368, 4.659], [5.631, 5.586, 10.213], [6.557, 2.649, 5.982], [10.68, 1.66, 8.215], [0.337, 8.619, 7.112], [5.945, 7.694, 5.785], [6.367, 10.256, 7.314], [6.428, 9.676, 3.41], [5.711, 7.898, 8.405], [4.604, 1.686, 10.235], [3.466, 3.373, 8.563], [8.799, 2.282, 3.993], [4.169, 6.103, 1.224], [10.284, 5.262, 3.402], [8.307, 3.948, 2.243], [10.694, 4.489, 8.745], [1.269, 10.206, 9.2], [8.866, 3.01, 11.001], [2.294, 4.717, 2.248], [0.839, 0.865, 5.424], [4.411, 7.825, 3.524], [6.379, 7.585, 1.687], [1.661, 1.955, 10.116], [10.071, 6.278, 6.525], [1.766, 7.183, 2.083], [10.926, 2.37, 2.392], [2.006, 9.355, 3.851], [3.753, 9.804, 8.853], [7.663, 5.016, 5.914], [1.967, 1.465, 7.567], [8.344, 8.07, 7.519], [7.169, 8.447, 10.408], [11.003, 7.802, 4.646], [10.502, 10.504, 2.736], [1.645, 4.81, 6.928], [4.443, 10.562, 5.302], [5.079, 5.079, 7.004], [7.983, 5.623, 8.553], [2.093, 6.427, 4.705]], "Ta": [[9.032, 5.882, 2.054], [9.096, 2.281, 1.777], [5.671, 7.336, 0.012], [2.379, 9.123, 10.399], [1.564, 5.714, 0.683], [3.664, 3.25, 3.172], [6.146, 1.296, 0.302], [9.621, 8.32, 6.044], [3.356, 6.418, 2.88], [5.166, 2.951, 7.217]], "Zr": [[1.803, 8.414, 5.646], [4.586, 9.215, 7.09], [3.017, 0.986, 5.764], [1.326, 3.32, 8.593], [11.009, 2.352, 4.448], [0.351, 10.864, 7.396], [7.484, 4.289, 10.109], [6.558, 7.756, 3.858], [9.183, 4.373, 7.35], [0.267, 5.432, 5.069], [7.336, 3.841, 4.231], [7.467, 9.534, 8.718], [6.566, 6.473, 7.259], [4.319, 3.814, 10.428], [0.339, 8.806, 2.72], [3.297, 5.305, 6.047], [3.141, 0.776, 9.166], [9.235, 1.375, 9.55]]}}, "structure_relaxed_by_dft": {"cubic_cell_side_angstrom": 10.949, "positions_angstrom": {"Ba": [[7.348, 0.223, 5.072], [10.079, 7.003, 9.388], [8.163, 9.72, 1.419]], "La": [[4.154, 10.113, 2.847], [1.151, 0.839, 1.111]], "O": [[3.757, 3.039, 5.767], [10.661, 5.432, 0.763], [5.876, 3.388, 8.902], [4.095, 5.025, 4.042], [8.145, 5.833, 0.266], [6.119, 3.264, 0.456], [1.557, 3.482, 4.395], [7.269, 0.508, 9.898], [2.156, 4.45, 10.334], [3.631, 2.872, 1.397], [1.642, 7.191, 10.354], [9.38, 10.402, 8.732], [1.024, 9.338, 0.842], [2.435, 10.036, 6.609], [9.583, 7.647, 2.039], [3.371, 7.432, 6.61], [10.234, 3.608, 5.743], [5.467, 10.74, 1.02], [8.268, 2.945, 8.492], [9.83, 0.876, 0.45], [9.64, 10.168, 6.086], [4.485, 1.121, 7.444], [3.037, 1.359, 3.587], [7.439, 1.241, 1.8], [3.004, 10.689, 0.216], [5.478, 3.066, 3.458], [7.442, 5.909, 3.311], [4.106, 8.26, 10.948], [8.308, 8.298, 4.593], [5.588, 5.559, 10.134], [6.561, 2.659, 5.977], [10.604, 1.72, 8.078], [0.341, 8.565, 7.066], [5.884, 7.707, 5.765], [6.351, 10.189, 7.25], [6.372, 9.62, 3.331], [5.717, 7.844, 8.469], [4.518, 1.697, 10.223], [3.447, 3.415, 8.504], [8.749, 2.256, 3.93], [3.946, 5.864, 1.124], [10.18, 5.22, 3.391], [8.218, 3.937, 2.205], [10.598, 4.476, 8.679], [1.304, 10.146, 9.153], [8.837, 3.02, 10.926], [2.136, 4.675, 2.319], [0.847, 0.765, 5.409], [4.364, 7.772, 3.453], [6.298, 7.53, 1.592], [1.606, 1.895, 10.042], [10.008, 6.217, 6.465], [1.728, 7.155, 2.083], [10.875, 2.425, 2.373], [2.006, 9.314, 3.837], [3.756, 9.71, 8.854], [7.601, 5.041, 5.849], [1.97, 1.447, 7.518], [8.298, 8.013, 7.453], [7.311, 8.438, 10.315], [0.006, 7.728, 4.607], [10.431, 10.524, 2.826], [1.617, 4.761, 6.846], [4.45, 10.501, 5.236], [5.088, 5.029, 6.982], [7.932, 5.579, 8.49], [2.105, 6.366, 4.666]], "Ta": [[8.953, 5.854, 2.019], [9.04, 2.258, 1.784], [5.735, 7.358, 10.795], [2.378, 9.046, 10.362], [1.528, 5.651, 0.691], [3.519, 3.21, 3.207], [6.12, 1.289, 0.252], [9.559, 8.256, 5.974], [3.31, 6.351, 2.829], [5.151, 2.912, 7.208]], "Zr": [[1.819, 8.343, 5.615], [4.562, 9.191, 7.039], [2.999, 0.961, 5.715], [1.308, 3.316, 8.516], [10.926, 2.244, 4.418], [0.337, 10.788, 7.362], [7.423, 4.267, 10.056], [6.476, 7.713, 3.804], [9.106, 4.321, 7.264], [0.28, 5.381, 5.022], [7.227, 3.833, 4.156], [7.513, 9.537, 8.639], [6.552, 6.447, 7.202], [4.257, 3.837, 10.428], [0.324, 8.794, 2.718], [3.309, 5.272, 6.038], [3.107, 0.743, 9.117], [9.23, 1.426, 9.486]]}}, "run_times": ["melt and quench on the learned potential PET-MAD-S 1.6 (with VASP's single points, to correct its pressure), 6 runs (96 to 100 atoms): 6,187 to 7,131 s each on 4 vCPUs (AMD EPYC).", "r²SCAN+rVV10 relaxation in VASP, 6 runs (96 to 100 atoms): 647 to 3,022 s each on 16 vCPUs (AMD EPYC, Intel Xeon).", "r²SCAN response to a field in VASP, 4 runs (96 to 100 atoms): 2,148 to 2,673 s each on 16 vCPUs (AMD EPYC, Intel Xeon).", "r²SCAN+rVV10 force constants in VASP, 4 runs (96 to 100 atoms): 411 to 1,082 s each on 16 vCPUs (AMD EPYC, Intel Xeon).", "r²SCAN+rVV10 elastic constants in VASP, 6 runs (96 to 100 atoms): 661 to 1,627 s each on 16 vCPUs (AMD EPYC, Intel Xeon).", "HSE06 levels in VASP, 4 runs (96 to 100 atoms): 169 to 551 s each on 16 vCPUs (AMD EPYC, Intel Xeon).", "r²SCAN optical spectrum in VASP, 4 runs (96 to 100 atoms): 428 to 1,289 s each on 16 vCPUs (AMD EPYC, Intel Xeon)."]}